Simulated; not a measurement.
{"formula": "C8H8N2O4", "space_group": "P-1", "property": "refractive index and optical absorption", "method": {"name": "r²SCAN+rVV10 by independent particles, moved to HSE06's gap, without excitons, local fields, phonons or spin–orbit coupling", "program": "dft", "known_error": "In our tests on three crystals of molecules or rare-gas atoms the refractive index was 6 to 9% too high, partly because their relaxed cells are denser than the measured ones."}, "notes": ["Local fields, which are strong in a molecule or a molecular ion, would lower the index most along its bonds, and can halve the birefringence, though they hardly changed a carbonate's.", "The onsets rest on HSE06's gap, which is too narrow in such crystals, and leave out excitons, which lower a real edge and so take back much of that error, or reverse it. In our two tests, that gap lay 0.3 and 0.4 eV above the measured edge of absorption.", "Coordinates of k are in the reciprocal axes of the conventional cell.", "The remaining notes are on the crystal's structure and ground state.", "In a crystal of molecules, the gap in r²SCAN+rVV10 was typically 35 to 45% narrower than by G₀W₀ in our tests."], "values": {"refractive_index_at_long_wavelengths": 1.85, "electronic_permittivity": 3.52, "refractive_index_at_589_nm": 1.98, "refractive_index_at_589_nm_by_polarisation": {"nearly perpendicular to the bc plane": 1.5, "at 47° from c": 1.94, "at 34° from b": 2.5}, "birefringence_at_long_wavelengths": 0.712, "birefringence_at_589_nm": 0.996, "abbe_number": 6.5, "onset_of_direct_absorption_at_1_per_μm_eV": 3.02, "onset_above_band_gap_eV": 0.02, "onset_of_direct_absorption_at_10_per_μm_eV": 3.04, "direct_absorption_at_589_nm_per_μm": 0, "efficiency_of_an_ideal_solar_cell_0.5_μm_thick_by_direct_absorption_percent": 4.3}, "structure": {"cell": {"a": 7.024, "b": 7.975, "c": 8.514, "alpha": 102.8, "beta": 97.48, "gamma": 117.54}, "sites": [["C", "2i", 0.212, -0.01, 0.2275], ["C", "2i", 0.212, 0.8618, 0.3122], ["C", "2i", 0.2383, 0.1717, 0.3175], ["C", "2i", 0.2405, 0.9135, 0.4861], ["C", "2i", 0.2547, 0.7862, 0.7239], ["C", "2i", 0.2699, 0.2273, 0.4901], ["C", "2i", 0.2729, 0.0995, 0.5753], ["C", "2i", 0.2725, 0.6204, 0.9151], ["H", "2i", 0.1239, 0.6122, 0.9475], ["H", "2i", 0.1921, 0.9525, 0.094], ["H", "2i", 0.192, 0.7195, 0.2461], ["H", "2i", 0.2293, 0.6516, 0.484], ["H", "2i", 0.2905, 0.3694, 0.5568], ["H", "2i", 0.2954, 0.1401, 0.7088], ["H", "2i", 0.2764, 0.4857, 0.9145], ["H", "2i", 0.4219, 0.7527, 1.0015], ["O", "2i", 0.2258, 0.2601, 0.0793], ["O", "2i", 0.2292, 0.4535, 0.3034], ["O", "2i", 0.2609, 0.9166, 0.8333], ["O", "2i", 0.262, 0.6274, 0.7465], ["N", "2i", 0.2312, 0.3022, 0.2279], ["N", "2i", 0.2372, 0.7741, 0.5592]], "relaxed_in": "r²SCAN+rVV10", "starting_structure": "a measured one from the Crystallography Open Database"}, "ground_state": {"method": "r²SCAN+rVV10", "program": "dft", "energy_above_hull_meV_per_atom": 344, "magnetic_order": "none"}, "notes_on_the_results": {"notes": ["Every transition is moved up by 0.72 eV, which makes the least direct gap 3.02 eV, as in HSE06. The band gap in HSE06 is 3.00 eV, and without phonons nothing is absorbed between the two.", "The transition across r²SCAN+rVV10's least direct gap, at the zone-boundary point k = (0.5, 0, −0.5), is allowed: its Kane energy 2|p|²/m is 1.16 eV, as a mean over polarisations.", "Some polarisation reaches 1 per μm at 3.02 eV, and each has done so by 3.91 eV. But they don't all reach it at once until 4.28 eV.", "Up to 10 eV, the mean ε₂, smoothed by 0.1 eV, has 9 peaks, of which the lowest in energy and the most prominent are 5.3 at 3.2 eV, 2.4 at 5.2 eV, 3.8 at 5.8 eV and 2.6 at 6.7 eV.", "The mean indices, the absorption, its onsets and the efficiency are from n and k averaged over the three principal polarisations, whose permittivities are the eigenvalues of the complex tensor. The electronic permittivity is the mean of those eigenvalues in the static limit, and so needn't be the mean index squared.", "Sunlight (AM1.5G) offers 1.9 mA/cm² above the band gap of 3.00 eV, of which a film 500 nm thick on a mirror, with no reflection at its front, absorbs 1.7. With only the radiative loss of a perfect absorber with that gap, a film's efficiency would be 4.3%.", "The remaining notes are on the crystal's structure and ground state.", "Its volume ends 8% smaller than in the measured structure from which it began. The calculation leaves out thermal and zero-point expansion."]}, "run_times": {"this_property": ["HSE06 single point with band energies (44 atoms, 36 k-points, bands at 7 k-points): 31 s on 32 vCPUs (Intel Xeon).", "r²SCAN+rVV10 single point with independent-particle optics (44 atoms, 48 k-points, 175 bands, k·p interpolation between the k-points): 26 s on 16 vCPUs (AMD EPYC).", "r²SCAN+rVV10 single point with independent-particle optics (44 atoms, 48 k-points, 1 k-point for the optics, 56 empty bands): 28 s on 16 vCPUs (Intel Xeon).", "Together these used 31 vCPU-minutes."]}}